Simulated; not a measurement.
{"formula": "CsIrF6", "space_group": "R-3", "property": "magnetic ground state among collinear orders", "method": {"name": "r²SCAN", "program": "dft", "known_error": "On insulators without a U in our tests, it told rightly whether a magnet has a net moment or is an antiferromagnet in 124 of 135, missed measured ordered moments by 0.4 μB on average, and gave an order to 9 of 22 that really have none. Its competing phases and elements may have used any of our builds. Put on one zero, their energies agreed within 0.13 meV per atom in nine of ten, but about one magnetic run in fifty ended in another state."}, "notes": ["The moments are spins alone, and a site's is that within a sphere whose radius is about 0.4 of its atom's shortest bond. That holds only a third to three quarters of a 4d or 5d ion's spin.", "The values with spin–orbit coupling rest on a further run, with no atom moved and the spins started along c. All the others leave it out.", "The magnetic orders were compared without spin–orbit coupling, which is strong on Ir, and can change which is lowest."], "caution": "Some of these results are doubtful; see the notes after them.", "structure": {"cell": {"a": 7.862, "c": 7.915}, "sites": [["Cs", "3a", 0, 0, 0], ["Ir", "3b", 0, 0, 0.5], ["F", "18f", 0.0477, 0.2172, 0.636]], "relaxed_in": "r²SCAN", "starting_structure": "a calculated one, made by putting other elements into a structure from the Materials Project or the Crystallography Open Database and relaxing it with the learned potential PET-OMat"}, "values": {"magnetic_order": "antiferromagnetic", "kind_of_order_is_decided_in_this_method": true, "net_moment_μB_per_formula_unit": 0.0, "site_moments_μB": {"Ir": [0.92, -0.92], "F": [0.1, -0.1]}, "with_spin_orbit": {"sizes_of_spin_moments_μB": {"Ir": 0.78}}, "without_it_on_the_same_k_points": {"sizes_of_spin_moments_μB": {"Ir": 0.92}}, "list_of_orders": [{"order": "the ground state's order (spins opposed in all of the Ir–Ir pairs at 5.25 Å)", "energy_meV_per_magnetic_atom": -1.1}, {"order": "spins opposed in 2/3 of the Ir–Ir pairs at 5.25 Å", "energy_meV_per_magnetic_atom": -0.8}, {"order": "spins opposed in half of the Ir–Ir pairs at 5.25 Å", "energy_meV_per_magnetic_atom": -0.5}, {"order": "spins opposed in 1/3 of the Ir–Ir pairs at 5.25 Å", "energy_meV_per_magnetic_atom": -0.4}, {"order": "parallel spins", "energy_meV_per_magnetic_atom": 0}]}, "ground_state": {"method": "r²SCAN", "program": "dft", "energy_above_hull_meV_per_atom": 0}, "notes_on_the_results": {"notes": ["By their coarse meshes of k-points, the list's energies can be several meV off.", "Spins are opposed in all of the Ir–Ir pairs at 5.25 Å and in none at 6.96 Å. The spins form alternating (001) layers, 2.6 Å apart.", "This is the lowest state found from six collinear starts. The list's distances and energies, per Ir, are from rougher runs with fewer k-points, on the structure relaxed from parallel spins. With the full k-points, and relaxed only where that promised a gain, this state lies 1.1 meV per Ir below parallel spins. Relaxing this order promised next to no gain, so its structure is the one to which the parallel start relaxed. The list leaves out the state without moments, which lies at +693.", "Without a U, the gap in r²SCAN of a compound with moments on an open d shell can be several times too narrow.", "By the formula's charges, its Ir has four 5d electrons, and in an octahedron spin–orbit coupling usually leaves such an ion with no moment (J = 0). So the real crystal may well have no moments on Ir, and no order of them. In our tests K₂OsBr₆ and Ba₂YIrO₆ kept their moments even with the coupling, though both are really non-magnetic (Warzanowski et al., doi:10.1103/PhysRevB.108.125120, 2023; and Hammerath et al., arXiv:1707.06027, 2017)."]}}